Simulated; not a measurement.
{"formula": "NiMoO4", "space_group": "C2/m", "property": "infrared spectrum", "method": {"name": "PBEsol+U (U = 4.38 eV on Mo and 6.2 eV on Ni), from the harmonic vibrations at Γ and the Born charges", "program": "dft", "known_error": "In our tests of r²SCAN on 200 measured infrared and Raman lines of 41 crystals, half of the frequencies were within 1.6% and nine in ten within 7%, soft ones worst, but no intensity was compared with a measurement; none of those tests was in PBEsol+U."}, "notes": ["By symmetry, the optical modes are 19Ag + 17Bg, seen in Raman spectra alone; and 14Au + 19Bu, seen in infrared spectra alone.", "The lines are at their harmonic, transverse frequencies. Stability away from Γ wasn't calculated. Only some are described one by one, mostly the strongest. Intensities are areas, averaged over directions and for a mole of the formula as it's written. A relative one has the largest as 100, and is null where symmetry forbids the line. Brackets give the direction of the field that is absorbed. Only the main shares of the kinetic energy are given. A line with no motion named may still stretch bonds.", "The remaining notes are on the crystal's structure and ground state.", "In our tests on oxides of divalent Mn or Ni, the gap in r²SCAN with a U was mostly too narrow, by up to 1.8 eV.", "r²SCAN+U can choose the wrong magnetic order, or give one to a crystal that really has none."], "caution": "Some of these results are doubtful; see the notes after them.", "values": {"infrared_active_lines": 33, "strongest_line_cm-1": 571, "its_intensity_km_per_mol": 1832, "total_intensity_km_per_mol": 5157, "highest_polar_longitudinal_frequency_cm-1": 1013, "lines": [{"frequency_cm-1": 94, "symmetry": "Bg", "relative_intensity": null, "raman_active": true, "kinetic_energy": "Mo 51%, Ni 33%, O 16%", "motion": "shifts MoO₄ groups"}, {"frequency_cm-1": 256, "symmetry": "Bu (⊥ b)", "relative_intensity": 9, "raman_active": false, "kinetic_energy": "O 49%, Ni 30%, Mo 21%"}, {"frequency_cm-1": 384, "symmetry": "Bu (⊥ b)", "relative_intensity": 19, "raman_active": false, "kinetic_energy": "O 85%", "motion": "bends MoO₄ groups"}, {"frequency_cm-1": 395, "symmetry": "Au (∥ b)", "relative_intensity": 10, "raman_active": false, "kinetic_energy": "O 89%", "motion": "bends MoO₄ groups"}, {"frequency_cm-1": 571, "symmetry": "Bu (⊥ b)", "relative_intensity": 100, "raman_active": false, "kinetic_energy": "O 80%, Mo 19%", "motion": "stretches Mo–O antisymmetrically"}, {"frequency_cm-1": 935, "symmetry": "Au (∥ b)", "relative_intensity": 25, "raman_active": false, "kinetic_energy": "O 86%", "motion": "stretches Mo–O antisymmetrically"}, {"frequency_cm-1": 936, "symmetry": "Bu (⊥ b)", "relative_intensity": 31, "raman_active": false, "kinetic_energy": "O 85%", "motion": "stretches Mo–O antisymmetrically"}, {"frequency_cm-1": 949, "symmetry": "Au (∥ b)", "relative_intensity": 20, "raman_active": false, "kinetic_energy": "O 94%", "motion": "stretches Mo–O"}, {"frequency_cm-1": 957, "symmetry": "Bu (⊥ b)", "relative_intensity": 13, "raman_active": false, "kinetic_energy": "O 93%", "motion": "stretches Mo–O"}, {"frequency_cm-1": 976, "symmetry": "Ag", "relative_intensity": null, "raman_active": true, "kinetic_energy": "O 92%", "motion": "stretches Mo–O"}], "all_absorbing_lines_cm-1": [109, 120, 179, 187, 200, 203, 213, 217, 223, 248, 256, 260, 264, 287, 320, 325, 332, 334, 361, 367, 384, 394, 395, 401, 435, 571, 664, 688, 703, 935, 936, 949, 957], "their_relative_intensities": [0, 0, 2, 0, 1, 1, 0, 0, 3, 3, 9, 3, 1, 7, 0, 2, 7, 1, 3, 0, 19, 2, 10, 7, 5, 100, 1, 4, 3, 25, 31, 20, 13]}, "structure": {"cell": {"a": 9.611, "b": 8.793, "c": 7.65, "beta": 114.03}, "sites": [["Ni", "4g", 0, 0.1856, 0], ["Ni", "4i", 0.1852, 0, 0.3426], ["Mo", "4h", 0, 0.2188, 0.5], ["Mo", "4i", 0.2194, 0, 0.8619], ["O", "4i", 0.1503, 0, 0.0603], ["O", "4i", 0.1529, 0, 0.5888], ["O", "8j", 0.0011, 0.1513, 0.7368], ["O", "8j", 0.1559, 0.3381, 0.5793], ["O", "8j", 0.1613, 0.3443, 0.0783]], "relaxed_in": "r²SCAN+U (U = 2.4 eV on Ni and 2.7 eV on Mo)", "starting_structure": "a calculated one from the Materials Project"}, "ground_state": {"method": "r²SCAN+U", "program": "dft", "energy_above_hull_meV_per_atom": 0, "magnetic_order": "ferromagnetic", "kind_of_order_is_decided_in_this_method": false}, "notes_on_the_results": {"notes": ["Perturbation theory here doesn't take r²SCAN+U with spin, so the crystal was relaxed again in PBEsol+U, with a U of 4.38 eV on Mo and 6.2 eV on Ni. These results are for that crystal, and the structure that is given is the one from which it began. The new cell is 0.1% smaller, and its gap on the k-mesh is 2.99 eV.", "The Born charges, as means over directions and each element's atoms, are 2.67 for Ni, 5.12 for Mo and −1.95 for O.", "The remaining notes are on the crystal's structure and ground state.", "The magnetic order is undecided, since the lowest states are too close to rank with confidence.", "The gap depends on the order: in r²SCAN+U and on the same k-points, another state, with opposed spins and no net moment, has a gap that is 0.14 eV wider."]}, "run_times": {"this_property": ["PBEsol+U single point (24 atoms, 36 k-points, spin-polarised): 34 s on 4 vCPUs (AMD EPYC).", "PBEsol+U single point (24 atoms, 144 k-points, spin-polarised): 47 s on 16 vCPUs (Intel Xeon).", "PBEsol+U relaxation (24 atoms, 36 k-points, spin-polarised, 8 steps): 38 s on 16 vCPUs (AMD EPYC).", "PBEsol+U single point with band energies, 3 runs (24 atoms, 144 k-points, spin-polarised): from 25 s (bands at 34 k-points) to 82 s (bands at 63 k-points) on 16 vCPUs (AMD EPYC), summing to 2.3 min.", "PBEsol+U DFPT Γ-point phonons, permittivity and Born charges with their ground state (24 atoms, 36 k-points, 4×4×4 k-mesh for the field's response in a reduced basis, spin-polarised): 24 min on 16 vCPUs (AMD EPYC).", "Together these used 7.4 vCPU-hours."]}}